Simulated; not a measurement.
{"formula": "Y4AuInO", "space_group": "Cmcm", "property": "relaxed structure and formation energy", "method": {"name": "r²SCAN", "program": "our DFT code", "known_error": "On alloys and other crystals with few anions or none in our tests, it missed measured formation enthalpies by 0.05 eV per atom and volumes by 1.5% on average. Its competing phases and elements may have used any of our builds. Put on one zero, their energies agreed within 0.13 meV per atom in nine of ten, but about one magnetic run in fifty ended in another state."}, "notes": ["A learned potential took the relaxation's first steps, and DFT finished it. No distortion of lower symmetry was looked for, except any that an order of spins or orbitals brings, so the crystal may be unstable against one.", "The values with spin–orbit coupling rest on a further run, with no atom moved. All the others leave it out. In our tests on six compounds, our DFT code and VASP differed by 0.01 eV per atom on average in the coupling's effect on the formation energy.", "The hull is built from a list of measured and predicted phases of these elements, in the same method. Most of those were relaxed by a learned potential and then loosely by DFT, which in a few left the potential's cell as it was.", "In our tests the cohesive energies of 22 transition metals missed by 0.4 eV per atom on average, and a compound carries its elements' errors in proportion.", "A label such as Y1 counts that element's sites, in the structure's order.", "Our list of phases has no other structure of this formula, so none was compared."], "caution": "Some of these results are doubtful; see the notes after them.", "structure": {"cell": {"a": 6.633, "b": 15.203, "c": 6.645}, "sites": [["Y", "4c", 0, 0.0621, 0.25], ["Y", "4c", 0, 0.4179, 0.25], ["Y", "8d", 0.25, 0.25, 0], ["Au", "4c", 0, 0.8774, 0.25], ["In", "4c", 0, 0.6159, 0.25], ["O", "4c", 0, 0.2579, 0.25]], "relaxed_in": "r²SCAN", "before_relaxation": {"source": "a calculated one from the Alexandria database", "space_group": "Cmcm", "cell": {"a": 6.653, "b": 15.371, "c": 6.664}, "sites": [["Y", "4c", 0, 0.0629, 0.25], ["Y", "4c", 0, 0.4183, 0.25], ["Y", "8d", 0.25, 0.25, 0], ["Au", "4c", 0, 0.8781, 0.25], ["In", "4c", 0, 0.6152, 0.25], ["O", "4c", 0, 0.2576, 0.25]]}}, "values": {"formation_energy_eV_per_atom": -1.349, "energy_above_hull_meV_per_atom": 83, "cohesive_energy_eV_per_atom": 4.94, "band_gap_eV": 0.0, "states_at_fermi_level_per_eV_per_atom": 0.29, "unenhanced_sommerfeld_coefficient_mJ_per_K2_per_mol_of_atoms": 0.69, "density_g_per_cm3": 6.77, "volume_Å3_per_atom": 23.93, "magnetic_order": "none", "formation_energy_with_spin_orbit_eV_per_atom": -1.365, "band_gap_with_spin_orbit_eV": 0.0, "states_at_fermi_level_with_spin_orbit_per_eV_per_atom": 0.31, "dimensions_of_bonding": 3, "is_polar": false, "nearest_neighbours_Å": {"Y–O": 2.35, "Y–Au": 2.81, "Y–In": 3.01}, "neighbours": {"Y1": "3 Au (1 at 2.81 and 2 at 3.45 Å), 1 O at 2.98 Å, 2 In at 3.42 Å and 4 Y at 3.70 Å", "Y2": "1 O at 2.43 Å, 3 In (1 at 3.01 and 2 at 3.36 Å), 2 Au at 3.37 Å and 4 Y at 3.47 Å", "Y3": "2 O at 2.35 Å (180° apart), 2 Au at 3.04 Å, 2 In at 3.11 Å and 8 Y (4 at 3.32, 2 at 3.47 and 2 at 3.70 Å)", "Au": "9 Y at 2.81 to 3.45 Å", "In": "9 Y at 3.01 to 3.42 Å", "O": "6 Y (4 at 2.35, 1 at 2.43 and 1 at 2.98 Å) [OY₆ octahedron, uneven bonds]"}, "shortest_distances_of_other_pairs_Å": {"Au–In": 3.98}, "lowest_mixture_of_other_formulas": [{"formula": "Y2Au", "space_group": "Pnma", "share_of_atoms": 0.357, "formation_energy_eV_per_atom": -0.709, "structure_is_from": "the Materials Project"}, {"formula": "Y3In2", "space_group": "I4/mcm", "share_of_atoms": 0.357, "formation_energy_eV_per_atom": -0.592, "structure_is_by_analogy": true}, {"formula": "Y2O3", "space_group": "Ia-3", "share_of_atoms": 0.238, "formation_energy_eV_per_atom": -3.871, "structure_is_from": "the Materials Project"}, {"formula": "YAu", "space_group": "Cmcm", "share_of_atoms": 0.048, "formation_energy_eV_per_atom": -0.957, "structure_is_from": "the Materials Project"}], "energy_above_that_mixture_meV_per_atom": 83}, "notes_on_the_results": {"notes": ["The states at the Fermi level are averaged over about 0.1 eV. Its bands overlap so little that this average may be what gives it most of them, so they and the Sommerfeld coefficient are only rough.", "The formation energy is relative to hcp Y (ferromagnetic in r²SCAN, unlike the real metal; the moments lower that metal by about 40 meV per Y atom), fcc Au, tetragonal In and O₂ molecules.", "No lower state came from starting with parallel spins.", "It has no gap, as the valence and conduction bands overlap, by at least 0.19 eV.", "With spin–orbit coupling it has no gap, as the valence and conduction bands overlap by at least 0.14 eV. Without it there is none, as they overlap by at least 0.19 eV. The two overlaps come from different k-points, so a change in them needn't all be the coupling's."]}, "run_times": {"relaxation_and_ground_state": ["The learned potential PET-MAD, first guess at the structure, which DFT may not use (14 atoms): 13 s on 4 vCPUs (AMD EPYC).", "Our DFT code, r²SCAN single point, 2 runs (14 atoms): 14 s (120 k-points, light settings) and 21 s (36 k-points, spin-polarised) on 4 vCPUs (AMD EPYC).", "Our DFT code, r²SCAN single point, 3 runs (14 atoms): from 9 s (120 k-points, spin-polarised, light settings) to 13 s (288 k-points) on 16 vCPUs (AMD EPYC), summing to 34 s.", "Our DFT code, r²SCAN relaxation (14 atoms, 120 k-points, 7 steps): 17 s on 16 vCPUs (AMD EPYC).", "Our DFT code, r²SCAN single point with band energies, 4 runs (14 atoms, 144 k-points): from 12 s (bands at 47 k-points) to 27 s (bands at 378 k-points) on 16 vCPUs (AMD EPYC), summing to 68 s.", "Our DFT code, r²SCAN single point with density of states (14 atoms, 75 k-points, 600-point k-mesh for the density of states): 13 s on 16 vCPUs (AMD EPYC).", "Our DFT code, r²SCAN+SOC single point with density of states (14 atoms, 75 k-points, 600-point k-mesh for the density of states): 39 s on 16 vCPUs (AMD EPYC).", "Our DFT code, r²SCAN+SOC single point with band energies (14 atoms, 75 k-points, bands at 12 k-points): 19 s on 16 vCPUs (AMD EPYC).", "Together these used 54 vCPU-minutes."]}}